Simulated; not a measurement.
{"material": "amorphous La₀.₈Be₀.₂O₁.₄ on GaN", "family": "amorphous insulators on GaN and silicon carbide", "design": {"channel": "GaN", "host": "La", "guest": "Be", "share": 0.2, "nitrogen": 0}, "what": "one periodic stack of amorphous La₀.₈Be₀.₂O₁.₄ and GaN(0001), with two interfaces", "formula": "Be9Ga120La36H18N120O72", "method": "Quenched from the melt with the learned potential PET-MAD, and partly relaxed in r²SCAN with the channel's inner planes held. The barriers use this stack's line-up, HSE06 edges for the channel, and dielectric-dependent PBE0 edges for the vibrating glass. The channel is two mirrored halves, whose backs are capped with hydrogen and face each other across a gap.", "check_against_measurements": {"summary": "Barriers for holes were compared with 18 photoemission values from three groups, mostly of simple oxides on GaN. A change of insulator within one group's values was 0.63 eV off, against 1.03 eV for predicting no change, but among the metal oxides alone it was hardly better than predicting no change. Barriers for electrons failed the same check (1.6 eV off, no better than no change), and oxynitrides, the interface's own dipole and the other properties are unchecked.", "properties": {"barrier for holes": {"bar": "missed, with an error in a change of 0.63 eV, where 0.5 was allowed and predicting no change gives 1.03", "least_change_taken_as_resolved": "0.65 eV"}}, "failed": {"barrier for electrons": "an error in a change of 1.63 eV, against a bar of 0.50 and 1.60 for predicting no change"}}, "known_limit": "Against 12 measured cases on GaN and SiC, ten of this method's conduction edges were within about 0.8 eV, as often high as low. MgO's was about 3 eV too low, and that of an oxide of Al and Ti 1.5 eV too high. So a change in the barrier for electrons between insulators was no better than predicting none.", "caveats": ["By our own rule, a cell is partly crystallised if its cations' strongest Bragg peak is over half a perfect crystal's. Glassy ones have 0.15 to 0.4 of it, and some lie between.", "The hybrid's gaps of these glasses can miss those of real films by about 2 eV either way. Silica's is 9.9 eV against a measured 8.9 (Afanas'ev and Stesmans, 2000), and MgO's barriers on GaN are 2.3 eV for holes and 0.1 for electrons, against a measured 1.2 and 2.8 (Supardan and colleagues, 2019)."], "against_photoemission": "This very pair wasn't compared. In the check's La₂O₃ on GaN, the barrier for holes is 0.97 eV below one group's measured value. This design may miss by another amount.", "quench_ps": 13.8, "partly_crystallised": false, "strongest_bragg_peak_of_the_cations": 0.237, "barriers_ev": {"electrons": 1.712, "holes": 0.369}, "r2scan_gap_at_one_k_point_ev": 2.275, "largest_force_left_ev_angstrom": 0.113, "structure_from_learned_potential": {"lattice_angstrom": [[9.567, 5.524, 0.0], [-9.567, 5.524, 0.0], [0.0, 0.0, 47.691]], "sites_fractional": [["Ga", 0.9988, 0.5024, 0.5897], ["Ga", 0.1637, 0.8378, 0.5875], ["Ga", 0.9877, 0.9908, 0.5862], ["Ga", 0.1504, 0.3178, 0.592], ["Ga", 0.3265, 0.6718, 0.5935], ["Ga", 0.3324, 0.1679, 0.5879], ["Ga", 0.4928, 0.498, 0.5818], ["Ga", 0.6635, 0.8365, 0.5802], ["Ga", 0.4996, 0.0046, 0.5894], ["Ga", 0.6655, 0.331, 0.5862], ["Ga", 0.8314, 0.6652, 0.5904], ["Ga", 0.8283, 0.1675, 0.5862], ["N", 0.1657, 0.6691, 0.5755], ["N", 0.3349, 0.003, 0.5746], ["N", 0.1599, 0.1605, 0.5751], ["N", 0.3224, 0.4964, 0.5792], ["N", 0.4937, 0.8322, 0.5759], ["N", 0.4995, 0.3356, 0.5739], ["N", 0.6625, 0.6666, 0.5752], ["N", 0.8285, 0.0014, 0.5721], ["N", 0.6628, 0.1647, 0.5729], ["N", 0.8313, 0.501, 0.575], ["N", 0.9914, 0.8276, 0.5739], ["N", 0.998, 0.3349, 0.5753], ["Ga", 0.1661, 0.6668, 0.5346], ["Ga", 0.3337, 0.0003, 0.5339], ["Ga", 0.1662, 0.1664, 0.5342], ["Ga", 0.3288, 0.4996, 0.5346], ["Ga", 0.4963, 0.8333, 0.5337], ["Ga", 0.5001, 0.3317, 0.5327], ["Ga", 0.6685, 0.6664, 0.5326], ["Ga", 0.8348, 0.0021, 0.5318], ["Ga", 0.666, 0.1658, 0.533], ["Ga", 0.8342, 0.5005, 0.5342], ["Ga", 0.9992, 0.8322, 0.5335], ["Ga", 0.0002, 0.3344, 0.5343], ["N", 0.0, 0.5, 0.5204], ["N", 0.1667, 0.8333, 0.5204], ["N", 0.0, 0.0, 0.5204], ["N", 0.1667, 0.3333, 0.5204], ["N", 0.3333, 0.6667, 0.5204], ["N", 0.3333, 0.1667, 0.5204], ["N", 0.5, 0.5, 0.5204], ["N", 0.6667, 0.8333, 0.5204], ["N", 0.5, 0.0, 0.5204], ["N", 0.6667, 0.3333, 0.5204], ["N", 0.8333, 0.6667, 0.5204], ["N", 0.8333, 0.1667, 0.5204], ["Ga", 0.0, 0.5, 0.4794], ["Ga", 0.1667, 0.8333, 0.4794], ["Ga", 0.0, 0.0, 0.4794], ["Ga", 0.1667, 0.3333, 0.4794], ["Ga", 0.3333, 0.6667, 0.4794], ["Ga", 0.3333, 0.1667, 0.4794], ["Ga", 0.5, 0.5, 0.4794], ["Ga", 0.6667, 0.8333, 0.4794], ["Ga", 0.5, 0.0, 0.4794], ["Ga", 0.6667, 0.3333, 0.4794], ["Ga", 0.8333, 0.6667, 0.4794], ["Ga", 0.8333, 0.1667, 0.4794], ["N", 0.1667, 0.6667, 0.466], ["N", 0.3333, 1.0, 0.466], ["N", 0.1667, 0.1667, 0.466], ["N", 0.3333, 0.5, 0.466], ["N", 0.5, 0.8333, 0.466], ["N", 0.5, 0.3333, 0.466], ["N", 0.6667, 0.6667, 0.466], ["N", 0.8333, 1.0, 0.466], ["N", 0.6667, 0.1667, 0.466], ["N", 0.8333, 0.5, 0.466], ["N", 0.0, 0.8333, 0.466], ["N", 1.0, 0.3333, 0.466], ["Ga", 0.1667, 0.6667, 0.4249], ["Ga", 0.3333, 1.0, 0.4249], ["Ga", 0.1667, 0.1667, 0.4249], ["Ga", 0.3333, 0.5, 0.4249], ["Ga", 0.5, 0.8333, 0.4249], ["Ga", 0.5, 0.3333, 0.4249], ["Ga", 0.6667, 0.6667, 0.4249], ["Ga", 0.8333, 1.0, 0.4249], ["Ga", 0.6667, 0.1667, 0.4249], ["Ga", 0.8333, 0.5, 0.4249], ["Ga", 0.0, 0.8333, 0.4249], ["Ga", 1.0, 0.3333, 0.4249], ["N", 0.0, 0.5, 0.4115], ["N", 0.1667, 0.8333, 0.4115], ["N", 0.0, 0.0, 0.4115], ["N", 0.1667, 0.3333, 0.4115], ["N", 0.3333, 0.6667, 0.4115], ["N", 0.3333, 0.1667, 0.4115], ["N", 0.5, 0.5, 0.4115], ["N", 0.6667, 0.8333, 0.4115], ["N", 0.5, 0.0, 0.4115], ["N", 0.6667, 0.3333, 0.4115], ["N", 0.8333, 0.6667, 0.4115], ["N", 0.8333, 0.1667, 0.4115], ["Ga", 0.0, 0.5, 0.3705], ["Ga", 0.1667, 0.8333, 0.3705], ["Ga", 0.0, 0.0, 0.3705], ["Ga", 0.1667, 0.3333, 0.3705], ["Ga", 0.3333, 0.6667, 0.3705], ["Ga", 0.3333, 0.1667, 0.3705], ["Ga", 0.5, 0.5, 0.3705], ["Ga", 0.6667, 0.8333, 0.3705], ["Ga", 0.5, 0.0, 0.3705], ["Ga", 0.6667, 0.3333, 0.3705], ["Ga", 0.8333, 0.6667, 0.3705], ["Ga", 0.8333, 0.1667, 0.3705], ["N", 0.1667, 0.6667, 0.3571], ["N", 0.3333, 1.0, 0.3571], ["N", 0.1667, 0.1667, 0.3571], ["N", 0.3333, 0.5, 0.3571], ["N", 0.5, 0.8333, 0.3571], ["N", 0.5, 0.3333, 0.3571], ["N", 0.6667, 0.6667, 0.3571], ["N", 0.8333, 1.0, 0.3571], ["N", 0.6667, 0.1667, 0.3571], ["N", 0.8333, 0.5, 0.3571], ["N", 0.0, 0.8333, 0.3571], ["N", 1.0, 0.3333, 0.3571], ["H", 0.3333, 1.0, 0.3357], ["H", 0.1667, 0.1667, 0.3357], ["H", 0.3333, 0.5, 0.3357], ["H", 0.5, 0.8333, 0.3357], ["H", 0.6667, 0.6667, 0.3357], ["H", 0.6667, 0.1667, 0.3357], ["H", 0.8333, 0.5, 0.3357], ["H", 0.0, 0.8333, 0.3357], ["H", 1.0, 0.3333, 0.3357], ["Ga", 0.0041, 0.5002, 0.0011], ["Ga", 0.1661, 0.8302, 0.0006], ["Ga", 0.0017, 0.9957, 0.0013], ["Ga", 0.1781, 0.3313, 0.9999], ["Ga", 0.3304, 0.6658, 0.0006], ["Ga", 0.3344, 0.1634, 0.0007], ["Ga", 0.502, 0.5031, 0.0097], ["Ga", 0.6695, 0.8355, 0.9976], ["Ga", 0.4987, 0.9945, 0.9958], ["Ga", 0.6708, 0.338, 0.9981], ["Ga", 0.8357, 0.664, 0.0034], ["Ga", 0.8405, 0.1702, 0.9965], ["N", 0.1674, 0.6664, 0.0149], ["N", 0.3367, 0.9974, 0.0128], ["N", 0.1681, 0.1623, 0.0139], ["N", 0.3349, 0.5029, 0.0149], ["N", 0.5014, 0.8321, 0.012], ["N", 0.5022, 0.334, 0.0134], ["N", 0.6691, 0.6707, 0.0144], ["N", 0.8353, 0.0017, 0.0121], ["N", 0.6679, 0.1664, 0.0101], ["N", 0.8348, 0.4959, 0.0142], ["N", 0.0022, 0.8316, 0.0152], ["N", 0.0076, 0.3324, 0.0122], ["Ga", 0.1665, 0.6669, 0.0551], ["Ga", 0.3343, 0.9988, 0.0539], ["Ga", 0.1666, 0.166, 0.0547], ["Ga", 0.3308, 0.5005, 0.056], ["Ga", 0.5005, 0.834, 0.0535], ["Ga", 0.5006, 0.3308, 0.0554], ["Ga", 0.6692, 0.6704, 0.0558], ["Ga", 0.8335, 0.0009, 0.0536], ["Ga", 0.6668, 0.1657, 0.0527], ["Ga", 0.8335, 0.4986, 0.0549], ["Ga", 0.0015, 0.834, 0.0554], ["Ga", 0.0003, 0.3324, 0.0537], ["N", 0.0, 0.5, 0.0679], ["N", 0.1667, 0.8333, 0.0679], ["N", 0.0, 0.0, 0.0679], ["N", 0.1667, 0.3333, 0.0679], ["N", 0.3333, 0.6667, 0.0679], ["N", 0.3333, 0.1667, 0.0679], ["N", 0.5, 0.5, 0.0679], ["N", 0.6667, 0.8333, 0.0679], ["N", 0.5, 0.0, 0.0679], ["N", 0.6667, 0.3333, 0.0679], ["N", 0.8333, 0.6667, 0.0679], ["N", 0.8333, 0.1667, 0.0679], ["Ga", 0.0, 0.5, 0.1089], ["Ga", 0.1667, 0.8333, 0.1089], ["Ga", 0.0, 0.0, 0.1089], ["Ga", 0.1667, 0.3333, 0.1089], ["Ga", 0.3333, 0.6667, 0.1089], ["Ga", 0.3333, 0.1667, 0.1089], ["Ga", 0.5, 0.5, 0.1089], ["Ga", 0.6667, 0.8333, 0.1089], ["Ga", 0.5, 0.0, 0.1089], ["Ga", 0.6667, 0.3333, 0.1089], ["Ga", 0.8333, 0.6667, 0.1089], ["Ga", 0.8333, 0.1667, 0.1089], ["N", 0.1667, 0.6667, 0.1223], ["N", 0.3333, 1.0, 0.1223], ["N", 0.1667, 0.1667, 0.1223], ["N", 0.3333, 0.5, 0.1223], ["N", 0.5, 0.8333, 0.1223], ["N", 0.5, 0.3333, 0.1223], ["N", 0.6667, 0.6667, 0.1223], ["N", 0.8333, 1.0, 0.1223], ["N", 0.6667, 0.1667, 0.1223], ["N", 0.8333, 0.5, 0.1223], ["N", 0.0, 0.8333, 0.1223], ["N", 1.0, 0.3333, 0.1223], ["Ga", 0.1667, 0.6667, 0.1634], ["Ga", 0.3333, 1.0, 0.1634], ["Ga", 0.1667, 0.1667, 0.1634], ["Ga", 0.3333, 0.5, 0.1634], ["Ga", 0.5, 0.8333, 0.1634], ["Ga", 0.5, 0.3333, 0.1634], ["Ga", 0.6667, 0.6667, 0.1634], ["Ga", 0.8333, 1.0, 0.1634], ["Ga", 0.6667, 0.1667, 0.1634], ["Ga", 0.8333, 0.5, 0.1634], ["Ga", 0.0, 0.8333, 0.1634], ["Ga", 1.0, 0.3333, 0.1634], ["N", 0.0, 0.5, 0.1768], ["N", 0.1667, 0.8333, 0.1768], ["N", 0.0, 0.0, 0.1768], ["N", 0.1667, 0.3333, 0.1768], ["N", 0.3333, 0.6667, 0.1768], ["N", 0.3333, 0.1667, 0.1768], ["N", 0.5, 0.5, 0.1768], ["N", 0.6667, 0.8333, 0.1768], ["N", 0.5, 0.0, 0.1768], ["N", 0.6667, 0.3333, 0.1768], ["N", 0.8333, 0.6667, 0.1768], ["N", 0.8333, 0.1667, 0.1768], ["Ga", 0.0, 0.5, 0.2178], ["Ga", 0.1667, 0.8333, 0.2178], ["Ga", 0.0, 0.0, 0.2178], ["Ga", 0.1667, 0.3333, 0.2178], ["Ga", 0.3333, 0.6667, 0.2178], ["Ga", 0.3333, 0.1667, 0.2178], ["Ga", 0.5, 0.5, 0.2178], ["Ga", 0.6667, 0.8333, 0.2178], ["Ga", 0.5, 0.0, 0.2178], ["Ga", 0.6667, 0.3333, 0.2178], ["Ga", 0.8333, 0.6667, 0.2178], ["Ga", 0.8333, 0.1667, 0.2178], ["N", 0.1667, 0.6667, 0.2313], ["N", 0.3333, 1.0, 0.2313], ["N", 0.1667, 0.1667, 0.2313], ["N", 0.3333, 0.5, 0.2313], ["N", 0.5, 0.8333, 0.2313], ["N", 0.5, 0.3333, 0.2313], ["N", 0.6667, 0.6667, 0.2313], ["N", 0.8333, 1.0, 0.2313], ["N", 0.6667, 0.1667, 0.2313], ["N", 0.8333, 0.5, 0.2313], ["N", 0.0, 0.8333, 0.2313], ["N", 1.0, 0.3333, 0.2313], ["H", 0.3333, 1.0, 0.2526], ["H", 0.1667, 0.1667, 0.2526], ["H", 0.3333, 0.5, 0.2526], ["H", 0.5, 0.8333, 0.2526], ["H", 0.6667, 0.6667, 0.2526], ["H", 0.6667, 0.1667, 0.2526], ["H", 0.8333, 0.5, 0.2526], ["H", 0.0, 0.8333, 0.2526], ["H", 1.0, 0.3333, 0.2526], ["La", 0.8599, 0.0098, 0.9282], ["La", 0.6156, 0.8255, 0.7398], ["O", 0.6743, 0.8362, 0.9591], ["La", 0.4897, 0.8767, 0.6658], ["O", 0.9213, 0.7201, 0.7766], ["O", 0.0972, 0.1173, 0.9071], ["O", 0.9266, 0.9685, 0.623], ["O", 0.5063, 0.0989, 0.7676], ["La", 0.1378, 0.7224, 0.6584], ["La", 0.2883, 0.0593, 0.7998], ["O", 0.934, 0.081, 0.6692], ["O", 0.0019, 0.5164, 0.6279], ["O", 0.1009, 0.4196, 0.884], ["O", 0.3481, 0.2034, 0.6253], ["O", 0.7956, 0.4173, 0.7493], ["O", 0.8036, 0.651, 0.6282], ["La", 0.058, 0.0099, 0.8607], ["O", 0.8104, 0.142, 0.6245], ["O", 0.7462, 0.0689, 0.7571], ["O", 0.0758, 0.0165, 0.8119], ["Be", 0.7465, 0.7059, 0.9092], ["O", 0.4216, 0.9352, 0.8223], ["O", 0.8566, 0.7778, 0.843], ["La", 0.0737, 0.3262, 0.675], ["La", 0.1739, 0.6496, 0.872], ["O", 0.3313, 0.975, 0.6758], ["O", 0.8001, 0.3684, 0.8982], ["O", 0.6716, 0.367, 0.9594], ["O", 0.5562, 0.9715, 0.7117], ["O", 0.4571, 0.2012, 0.9078], ["La", 0.4332, 0.0355, 0.8663], ["O", 0.0918, 0.251, 0.6283], ["La", 0.6557, 0.0832, 0.8031], ["O", 0.0088, 0.8416, 0.678], ["La", 0.3299, 0.9213, 0.7289], ["Be", 0.3571, 0.6564, 0.7081], ["O", 0.1066, 0.8191, 0.8631], ["O", 0.1518, 0.6556, 0.9185], ["O", 0.3504, 0.1661, 0.9624], ["O", 0.6653, 0.2985, 0.6238], ["O", 0.5778, 0.5479, 0.744], ["Be", 0.9011, 0.1472, 0.7506], ["O", 0.2082, 0.8351, 0.7802], ["O", 0.3374, 0.3102, 0.7883], ["O", 0.9961, 0.1091, 0.7665], ["O", 0.5312, 0.5303, 0.8513], ["La", 0.3247, 0.717, 0.7944], ["O", 0.2966, 0.5304, 0.8267], ["Be", 0.1662, 0.6769, 0.9524], ["O", 0.1066, 0.5104, 0.7805], ["La", 0.8718, 0.2417, 0.8638], ["O", 0.3596, 0.7093, 0.7434], ["O", 0.5153, 0.7037, 0.6952], ["O", 0.6784, 0.7922, 0.9017], ["La", 0.6523, 0.1811, 0.9315], ["La", 0.8816, 0.5556, 0.9298], ["O", 0.7009, 0.5732, 0.6839], ["O", 0.9157, 0.5629, 0.8473], ["La", 0.8064, 0.4668, 0.6552], ["La", 0.2059, 0.0082, 0.9328], ["La", 0.5078, 0.5269, 0.8029], ["O", 0.2436, 0.347, 0.9638], ["O", 0.9634, 0.2452, 0.7244], ["La", 0.8812, 0.4872, 0.7977], ["La", 0.2886, 0.3853, 0.868], ["O", 0.2522, 0.073, 0.7448], ["O", 0.9042, 0.7973, 0.9196], ["O", 0.296, 0.6511, 0.9621], ["O", 0.6458, 0.4202, 0.8041], ["O", 0.1568, 0.8748, 0.6242], ["O", 0.9691, 0.4797, 0.6887], ["O", 0.0756, 0.7319, 0.7338], ["O", 0.2596, 0.488, 0.7062], ["La", 0.8024, 0.8027, 0.6654], ["O", 0.0779, 0.2275, 0.8463], ["La", 0.613, 0.7925, 0.8575], ["La", 0.827, 0.6359, 0.728], ["O", 0.2852, 0.7296, 0.693], ["La", 0.4736, 0.1911, 0.6632], ["Be", 0.9232, 0.1049, 0.6359], ["O", 0.3607, 0.4942, 0.9129], ["La", 0.6725, 0.4276, 0.8632], ["O", 0.0239, 0.5221, 0.9627], ["Be", 0.9555, 0.7192, 0.8504], ["La", 0.142, 0.0534, 0.6495], ["La", 0.0935, 0.5233, 0.7322], ["Be", 0.6865, 0.1632, 0.6358], ["O", 0.2342, 0.2287, 0.6864], ["O", 0.7336, 0.0755, 0.8986], ["O", 0.5426, 0.2853, 0.7092], ["La", 0.1088, 0.2986, 0.8008], ["O", 0.0017, 0.962, 0.9627], ["La", 0.1316, 0.4137, 0.934], ["O", 0.8594, 0.1864, 0.9574], ["O", 0.3036, 0.1304, 0.8499], ["O", 0.4213, 0.8053, 0.8809], ["La", 0.4762, 0.7735, 0.9299], ["Be", 0.9101, 0.8087, 0.9524], ["La", 0.071, 0.0616, 0.7225], ["O", 0.883, 0.2844, 0.8123], ["O", 0.5788, 0.7722, 0.7917], ["La", 0.8627, 0.8849, 0.7971], ["O", 0.7675, 0.9883, 0.8333], ["O", 0.8294, 0.6687, 0.9657], ["La", 0.5245, 0.3067, 0.758], ["O", 0.3339, 0.7104, 0.6309], ["O", 0.4965, 0.976, 0.9565], ["O", 0.8324, 0.8532, 0.7237], ["O", 0.1571, 0.8105, 0.9618], ["O", 0.6908, 0.1952, 0.6688], ["Be", 0.0696, 0.7697, 0.765], ["La", 0.468, 0.3826, 0.9375], ["La", 0.4604, 0.464, 0.7016], ["O", 0.6787, 0.5462, 0.9076], ["O", 0.5328, 0.0295, 0.6273], ["O", 0.6391, 0.2026, 0.848], ["La", 0.7223, 0.2074, 0.7181]]}, "structure_after_r2scan": {"lattice_angstrom": [[9.567, 5.524, 0.0], [-9.567, 5.524, 0.0], [0.0, 0.0, 47.691]], "sites_fractional": [["Ga", 0.0009, 0.5036, 0.5904], ["Ga", 0.166, 0.8388, 0.5879], ["Ga", 0.9883, 0.9909, 0.5865], ["Ga", 0.152, 0.3183, 0.592], ["Ga", 0.3284, 0.6712, 0.5934], ["Ga", 0.3357, 0.1695, 0.5882], ["Ga", 0.4946, 0.4975, 0.5825], ["Ga", 0.6656, 0.8372, 0.5809], ["Ga", 0.5015, 0.0047, 0.5898], ["Ga", 0.6676, 0.3311, 0.5867], ["Ga", 0.8336, 0.6658, 0.591], ["Ga", 0.8301, 0.1682, 0.5867], ["N", 0.1676, 0.6702, 0.5756], ["N", 0.3373, 0.0041, 0.5747], ["N", 0.1619, 0.1606, 0.5752], ["N", 0.3241, 0.4959, 0.5786], ["N", 0.4957, 0.8328, 0.5757], ["N", 0.5023, 0.3363, 0.5737], ["N", 0.664, 0.6668, 0.5753], ["N", 0.8299, 0.0023, 0.5722], ["N", 0.6645, 0.1648, 0.573], ["N", 0.8331, 0.5015, 0.5752], ["N", 0.9932, 0.8283, 0.574], ["N", 0.9993, 0.3357, 0.5754], ["Ga", 0.1662, 0.6669, 0.535], ["Ga", 0.3341, 0.0005, 0.5343], ["Ga", 0.1663, 0.1664, 0.5345], ["Ga", 0.3289, 0.4994, 0.535], ["Ga", 0.4966, 0.8335, 0.534], ["Ga", 0.5005, 0.3319, 0.5329], ["Ga", 0.6685, 0.6664, 0.533], ["Ga", 0.8348, 0.0023, 0.5321], ["Ga", 0.6661, 0.1658, 0.5333], ["Ga", 0.8345, 0.5006, 0.5346], ["Ga", 0.9993, 0.8322, 0.5339], ["Ga", 0.0003, 0.3347, 0.5346], ["N", 0.0, 0.5, 0.5204], ["N", 0.1667, 0.8333, 0.5204], ["N", 0.0, 0.0, 0.5204], ["N", 0.1667, 0.3333, 0.5204], ["N", 0.3333, 0.6667, 0.5204], ["N", 0.3333, 0.1667, 0.5204], ["N", 0.5, 0.5, 0.5204], ["N", 0.6667, 0.8333, 0.5204], ["N", 0.5, 0.0, 0.5204], ["N", 0.6667, 0.3333, 0.5204], ["N", 0.8333, 0.6667, 0.5204], ["N", 0.8333, 0.1667, 0.5204], ["Ga", 0.0, 0.5, 0.4794], ["Ga", 0.1667, 0.8333, 0.4794], ["Ga", 0.0, 0.0, 0.4794], ["Ga", 0.1667, 0.3333, 0.4794], ["Ga", 0.3333, 0.6667, 0.4794], ["Ga", 0.3333, 0.1667, 0.4794], ["Ga", 0.5, 0.5, 0.4794], ["Ga", 0.6667, 0.8333, 0.4794], ["Ga", 0.5, 0.0, 0.4794], ["Ga", 0.6667, 0.3333, 0.4794], ["Ga", 0.8333, 0.6667, 0.4794], ["Ga", 0.8333, 0.1667, 0.4794], ["N", 0.1667, 0.6667, 0.466], ["N", 0.3333, 1.0, 0.466], ["N", 0.1667, 0.1667, 0.466], ["N", 0.3333, 0.5, 0.466], ["N", 0.5, 0.8333, 0.466], ["N", 0.5, 0.3333, 0.466], ["N", 0.6667, 0.6667, 0.466], ["N", 0.8333, 1.0, 0.466], ["N", 0.6667, 0.1667, 0.466], ["N", 0.8333, 0.5, 0.466], ["N", 0.0, 0.8333, 0.466], ["N", 1.0, 0.3333, 0.466], ["Ga", 0.1667, 0.6667, 0.4249], ["Ga", 0.3333, 1.0, 0.4249], ["Ga", 0.1667, 0.1667, 0.4249], ["Ga", 0.3333, 0.5, 0.4249], ["Ga", 0.5, 0.8333, 0.4249], ["Ga", 0.5, 0.3333, 0.4249], ["Ga", 0.6667, 0.6667, 0.4249], ["Ga", 0.8333, 1.0, 0.4249], ["Ga", 0.6667, 0.1667, 0.4249], ["Ga", 0.8333, 0.5, 0.4249], ["Ga", 0.0, 0.8333, 0.4249], ["Ga", 1.0, 0.3333, 0.4249], ["N", 0.0, 0.5, 0.4115], ["N", 0.1667, 0.8333, 0.4115], ["N", 0.0, 0.0, 0.4115], ["N", 0.1667, 0.3333, 0.4115], ["N", 0.3333, 0.6667, 0.4115], ["N", 0.3333, 0.1667, 0.4115], ["N", 0.5, 0.5, 0.4115], ["N", 0.6667, 0.8333, 0.4115], ["N", 0.5, 0.0, 0.4115], ["N", 0.6667, 0.3333, 0.4115], ["N", 0.8333, 0.6667, 0.4115], ["N", 0.8333, 0.1667, 0.4115], ["Ga", 0.0, 0.5, 0.3705], ["Ga", 0.1667, 0.8333, 0.3705], ["Ga", 0.0, 0.0, 0.3705], ["Ga", 0.1667, 0.3333, 0.3705], ["Ga", 0.3333, 0.6667, 0.3705], ["Ga", 0.3333, 0.1667, 0.3705], ["Ga", 0.5, 0.5, 0.3705], ["Ga", 0.6667, 0.8333, 0.3705], ["Ga", 0.5, 0.0, 0.3705], ["Ga", 0.6667, 0.3333, 0.3705], ["Ga", 0.8333, 0.6667, 0.3705], ["Ga", 0.8333, 0.1667, 0.3705], ["N", 0.1667, 0.6667, 0.3571], ["N", 0.3333, 1.0, 0.3571], ["N", 0.1667, 0.1667, 0.3571], ["N", 0.3333, 0.5, 0.3571], ["N", 0.5, 0.8333, 0.3571], ["N", 0.5, 0.3333, 0.3571], ["N", 0.6667, 0.6667, 0.3571], ["N", 0.8333, 1.0, 0.3571], ["N", 0.6667, 0.1667, 0.3571], ["N", 0.8333, 0.5, 0.3571], ["N", 0.0, 0.8333, 0.3571], ["N", 1.0, 0.3333, 0.3571], ["H", 0.3333, 1.0, 0.3357], ["H", 0.1667, 0.1667, 0.3357], ["H", 0.3333, 0.5, 0.3357], ["H", 0.5, 0.8333, 0.3357], ["H", 0.6667, 0.6667, 0.3357], ["H", 0.6667, 0.1667, 0.3357], ["H", 0.8333, 0.5, 0.3357], ["H", 0.0, 0.8333, 0.3357], ["H", 1.0, 0.3333, 0.3357], ["Ga", 0.0045, 0.5012, 0.001], ["Ga", 0.1661, 0.8312, 0.0005], ["Ga", 0.0012, 0.9964, 0.0012], ["Ga", 0.178, 0.3327, 0.9997], ["Ga", 0.3311, 0.6672, 0.0008], ["Ga", 0.3336, 0.1633, 0.9997], ["Ga", 0.5008, 0.5028, 0.0091], ["Ga", 0.6693, 0.8352, 0.9975], ["Ga", 0.4998, 0.9956, 0.9958], ["Ga", 0.6712, 0.3393, 0.9982], ["Ga", 0.836, 0.6649, 0.0034], ["Ga", 0.8405, 0.1706, 0.9968], ["N", 0.1677, 0.6676, 0.0151], ["N", 0.3372, 0.9985, 0.0127], ["N", 0.1683, 0.1632, 0.0138], ["N", 0.3347, 0.5037, 0.0153], ["N", 0.5024, 0.8332, 0.0124], ["N", 0.5012, 0.3337, 0.0133], ["N", 0.6686, 0.6701, 0.0145], ["N", 0.8349, 0.0018, 0.0124], ["N", 0.6686, 0.1679, 0.0105], ["N", 0.8356, 0.4971, 0.0144], ["N", 0.0025, 0.8327, 0.0153], ["N", 0.0078, 0.3334, 0.0124], ["Ga", 0.1665, 0.6671, 0.055], ["Ga", 0.3344, 0.999, 0.0536], ["Ga", 0.1667, 0.166, 0.0544], ["Ga", 0.331, 0.5007, 0.0558], ["Ga", 0.5007, 0.8342, 0.0533], ["Ga", 0.5003, 0.3308, 0.055], ["Ga", 0.6688, 0.6701, 0.0555], ["Ga", 0.8333, 0.0008, 0.0535], ["Ga", 0.6667, 0.1658, 0.0525], ["Ga", 0.8336, 0.4987, 0.0547], ["Ga", 0.0017, 0.8341, 0.0552], ["Ga", 0.0004, 0.3326, 0.0535], ["N", 0.0, 0.5, 0.0679], ["N", 0.1667, 0.8333, 0.0679], ["N", 0.0, 0.0, 0.0679], ["N", 0.1667, 0.3333, 0.0679], ["N", 0.3333, 0.6667, 0.0679], ["N", 0.3333, 0.1667, 0.0679], ["N", 0.5, 0.5, 0.0679], ["N", 0.6667, 0.8333, 0.0679], ["N", 0.5, 0.0, 0.0679], ["N", 0.6667, 0.3333, 0.0679], ["N", 0.8333, 0.6667, 0.0679], ["N", 0.8333, 0.1667, 0.0679], ["Ga", 0.0, 0.5, 0.1089], ["Ga", 0.1667, 0.8333, 0.1089], ["Ga", 0.0, 0.0, 0.1089], ["Ga", 0.1667, 0.3333, 0.1089], ["Ga", 0.3333, 0.6667, 0.1089], ["Ga", 0.3333, 0.1667, 0.1089], ["Ga", 0.5, 0.5, 0.1089], ["Ga", 0.6667, 0.8333, 0.1089], ["Ga", 0.5, 0.0, 0.1089], ["Ga", 0.6667, 0.3333, 0.1089], ["Ga", 0.8333, 0.6667, 0.1089], ["Ga", 0.8333, 0.1667, 0.1089], ["N", 0.1667, 0.6667, 0.1223], ["N", 0.3333, 1.0, 0.1223], ["N", 0.1667, 0.1667, 0.1223], ["N", 0.3333, 0.5, 0.1223], ["N", 0.5, 0.8333, 0.1223], ["N", 0.5, 0.3333, 0.1223], ["N", 0.6667, 0.6667, 0.1223], ["N", 0.8333, 1.0, 0.1223], ["N", 0.6667, 0.1667, 0.1223], ["N", 0.8333, 0.5, 0.1223], ["N", 0.0, 0.8333, 0.1223], ["N", 1.0, 0.3333, 0.1223], ["Ga", 0.1667, 0.6667, 0.1634], ["Ga", 0.3333, 1.0, 0.1634], ["Ga", 0.1667, 0.1667, 0.1634], ["Ga", 0.3333, 0.5, 0.1634], ["Ga", 0.5, 0.8333, 0.1634], ["Ga", 0.5, 0.3333, 0.1634], ["Ga", 0.6667, 0.6667, 0.1634], ["Ga", 0.8333, 1.0, 0.1634], ["Ga", 0.6667, 0.1667, 0.1634], ["Ga", 0.8333, 0.5, 0.1634], ["Ga", 0.0, 0.8333, 0.1634], ["Ga", 1.0, 0.3333, 0.1634], ["N", 0.0, 0.5, 0.1768], ["N", 0.1667, 0.8333, 0.1768], ["N", 0.0, 0.0, 0.1768], ["N", 0.1667, 0.3333, 0.1768], ["N", 0.3333, 0.6667, 0.1768], ["N", 0.3333, 0.1667, 0.1768], ["N", 0.5, 0.5, 0.1768], ["N", 0.6667, 0.8333, 0.1768], ["N", 0.5, 0.0, 0.1768], ["N", 0.6667, 0.3333, 0.1768], ["N", 0.8333, 0.6667, 0.1768], ["N", 0.8333, 0.1667, 0.1768], ["Ga", 0.0, 0.5, 0.2178], ["Ga", 0.1667, 0.8333, 0.2178], ["Ga", 0.0, 0.0, 0.2178], ["Ga", 0.1667, 0.3333, 0.2178], ["Ga", 0.3333, 0.6667, 0.2178], ["Ga", 0.3333, 0.1667, 0.2178], ["Ga", 0.5, 0.5, 0.2178], ["Ga", 0.6667, 0.8333, 0.2178], ["Ga", 0.5, 0.0, 0.2178], ["Ga", 0.6667, 0.3333, 0.2178], ["Ga", 0.8333, 0.6667, 0.2178], ["Ga", 0.8333, 0.1667, 0.2178], ["N", 0.1667, 0.6667, 0.2313], ["N", 0.3333, 1.0, 0.2313], ["N", 0.1667, 0.1667, 0.2313], ["N", 0.3333, 0.5, 0.2313], ["N", 0.5, 0.8333, 0.2313], ["N", 0.5, 0.3333, 0.2313], ["N", 0.6667, 0.6667, 0.2313], ["N", 0.8333, 1.0, 0.2313], ["N", 0.6667, 0.1667, 0.2313], ["N", 0.8333, 0.5, 0.2313], ["N", 0.0, 0.8333, 0.2313], ["N", 1.0, 0.3333, 0.2313], ["H", 0.3333, 1.0, 0.2526], ["H", 0.1667, 0.1667, 0.2526], ["H", 0.3333, 0.5, 0.2526], ["H", 0.5, 0.8333, 0.2526], ["H", 0.6667, 0.6667, 0.2526], ["H", 0.6667, 0.1667, 0.2526], ["H", 0.8333, 0.5, 0.2526], ["H", 0.0, 0.8333, 0.2526], ["H", 1.0, 0.3333, 0.2526], ["La", 0.857, 0.0109, 0.9272], ["La", 0.6141, 0.8213, 0.7393], ["O", 0.6749, 0.8301, 0.9593], ["La", 0.4859, 0.8678, 0.6661], ["O", 0.9095, 0.7148, 0.7764], ["O", 0.0919, 0.1158, 0.9075], ["O", 0.9273, 0.9699, 0.6231], ["O", 0.502, 0.0873, 0.7656], ["La", 0.1338, 0.7257, 0.6599], ["La", 0.2816, 0.046, 0.8022], ["O", 0.9409, 0.0827, 0.6694], ["O", 0.006, 0.5204, 0.6283], ["O", 0.1016, 0.4248, 0.8842], ["O", 0.3575, 0.2127, 0.6251], ["O", 0.8342, 0.4243, 0.7478], ["O", 0.8057, 0.6522, 0.6285], ["La", 0.0529, 0.0092, 0.8603], ["O", 0.8145, 0.1438, 0.6249], ["O", 0.7484, 0.0628, 0.7574], ["O", 0.0721, 0.0252, 0.8113], ["Be", 0.7435, 0.7101, 0.9079], ["O", 0.4231, 0.9363, 0.8232], ["O", 0.8552, 0.7748, 0.8415], ["La", 0.0737, 0.3289, 0.6754], ["La", 0.1808, 0.6581, 0.8712], ["O", 0.3283, 0.9708, 0.6767], ["O", 0.8065, 0.3762, 0.8999], ["O", 0.6717, 0.3697, 0.96], ["O", 0.5559, 0.9671, 0.7114], ["O", 0.4682, 0.2162, 0.9065], ["La", 0.4417, 0.0436, 0.8677], ["O", 0.0943, 0.2527, 0.6282], ["La", 0.6549, 0.0881, 0.8029], ["O", 0.0151, 0.8503, 0.678], ["La", 0.3278, 0.9133, 0.7292], ["Be", 0.3533, 0.651, 0.7088], ["O", 0.0983, 0.8169, 0.8636], ["O", 0.1573, 0.6597, 0.9192], ["O", 0.3456, 0.1615, 0.9616], ["O", 0.6694, 0.2969, 0.6239], ["O", 0.5705, 0.5342, 0.744], ["Be", 0.9003, 0.1347, 0.7487], ["O", 0.1934, 0.8218, 0.7828], ["O", 0.3308, 0.314, 0.7905], ["O", 0.9927, 0.0896, 0.7634], ["O", 0.5318, 0.5226, 0.8488], ["La", 0.3273, 0.7147, 0.7953], ["O", 0.324, 0.5989, 0.8385], ["Be", 0.1692, 0.6789, 0.9525], ["O", 0.1186, 0.5014, 0.7826], ["La", 0.8775, 0.2516, 0.8635], ["O", 0.3585, 0.7061, 0.7431], ["O", 0.5119, 0.6986, 0.6949], ["O", 0.6736, 0.7939, 0.8997], ["La", 0.6572, 0.1864, 0.9319], ["La", 0.8881, 0.5651, 0.9296], ["O", 0.7009, 0.5714, 0.6835], ["O", 0.9126, 0.5592, 0.8465], ["La", 0.8065, 0.4645, 0.6559], ["La", 0.1966, 0.005, 0.932], ["La", 0.5268, 0.5221, 0.8001], ["O", 0.2469, 0.3527, 0.9641], ["O", 0.963, 0.2388, 0.7237], ["La", 0.8837, 0.4813, 0.7971], ["La", 0.2924, 0.3977, 0.8669], ["O", 0.2556, 0.0759, 0.7445], ["O", 0.8997, 0.8017, 0.9199], ["O", 0.2977, 0.6541, 0.9628], ["O", 0.6411, 0.3971, 0.7982], ["O", 0.1635, 0.8785, 0.6243], ["O", 0.9718, 0.4813, 0.6884], ["O", 0.0716, 0.7329, 0.7344], ["O", 0.2569, 0.4831, 0.7069], ["La", 0.8022, 0.8032, 0.6666], ["O", 0.0831, 0.2349, 0.8457], ["La", 0.5869, 0.783, 0.8552], ["La", 0.8167, 0.6193, 0.7289], ["O", 0.2824, 0.7235, 0.693], ["La", 0.4757, 0.1848, 0.6636], ["Be", 0.9266, 0.1064, 0.6362], ["O", 0.3636, 0.5001, 0.9126], ["La", 0.6738, 0.4295, 0.8647], ["O", 0.0248, 0.5233, 0.9629], ["Be", 0.9523, 0.7162, 0.8497], ["La", 0.1471, 0.0606, 0.6486], ["La", 0.0896, 0.5184, 0.7339], ["Be", 0.6897, 0.1628, 0.6362], ["O", 0.2443, 0.2303, 0.6857], ["O", 0.7406, 0.0882, 0.8988], ["O", 0.5508, 0.2879, 0.7088], ["La", 0.0963, 0.2716, 0.7984], ["O", 0.9978, 0.9628, 0.963], ["La", 0.1333, 0.418, 0.9332], ["O", 0.8589, 0.1851, 0.9581], ["O", 0.2965, 0.1181, 0.8501], ["O", 0.4253, 0.8257, 0.8841], ["La", 0.476, 0.7725, 0.9294], ["Be", 0.9002, 0.8103, 0.9525], ["La", 0.0664, 0.0453, 0.7198], ["O", 0.8817, 0.279, 0.8117], ["O", 0.5775, 0.7616, 0.7914], ["La", 0.8529, 0.8801, 0.7974], ["O", 0.7568, 0.9821, 0.8325], ["O", 0.8285, 0.6703, 0.9661], ["La", 0.4855, 0.2783, 0.7558], ["O", 0.3416, 0.7035, 0.6308], ["O", 0.5044, 0.9795, 0.9572], ["O", 0.8236, 0.8421, 0.7204], ["O", 0.1569, 0.8116, 0.962], ["O", 0.6968, 0.1966, 0.6691], ["Be", 0.0601, 0.7662, 0.7655], ["La", 0.4694, 0.3839, 0.9365], ["La", 0.4578, 0.4613, 0.7], ["O", 0.6797, 0.5507, 0.9077], ["O", 0.5363, 0.0279, 0.6277], ["O", 0.6444, 0.2107, 0.8485], ["La", 0.7227, 0.2049, 0.7191]]}, "definitions": "The barrier for holes is the channel's valence edge less the insulator's, and that for electrons is the insulator's conduction edge less the channel's. By our own rule, the glass's valence edge passes over one filled level for every 20 anions, which in oxides usually puts it 0.2 to 0.7 eV under the highest, and with nitrogen can put it further. Its conduction edge passes over up to as many empty levels that are spread over fewer than ten atoms.", "run_times": ["r²SCAN and HSE06 on the channel's crystal (4 atoms): 11 s on 16 vCPUs (Intel Xeon).", "melt, quench and vibrations of the glass with PET-MAD, 6 runs (96 atoms): 1,559 to 2,398 s each on 4 vCPUs (AMD EPYC).", "r²SCAN relaxation of the glass in the DFT code, 6 runs (96 atoms): 263 to 1,312 s each on 16 vCPUs (Intel Xeon).", "levels of the glass in the DFT code, once with HSE06 and twice with dielectric-dependent PBE0, 6 runs (96 atoms): 370 to 572 s each on 16 vCPUs (Intel Xeon).", "melt and quench of the insulator on the channel with PET-MAD, 10 runs (285 atoms): 829 to 1,765 s each on 16 vCPUs (AMD EPYC, Intel Xeon).", "r²SCAN relaxation of the stack in the DFT code, 10 runs (375 atoms): 429 to 1,520 s each on 16 vCPUs (Intel Xeon)."]}